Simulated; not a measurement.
{"formula": "Ti3CAs", "space_group": "Cmcm", "property": "optical response and colour of a metal", "method": {"name": "r²SCAN", "program": "dft", "known_error": "In our tests on 21 metals, its reflectance near 633 nm missed the measured one by 4 percentage points in the median, but by 19 to 28 in copper, TiN and AuAl₂, and in an earlier test by 38 in VN."}, "notes": ["The spectrum is that of independent particles, without local fields or spin–orbit coupling. The free electrons' damping isn't calculated, but taken as 0.1 eV. The transitions between bands are smeared by 0.1 eV, and their lifetimes, which would smooth peaks and dips, are left out.", "A reflectance is a flat surface's at normal incidence, and the colour is that of its mirror reflection in daylight. They and ε are means over polarisations. The film is free-standing and has that mean ε, and the sunlight is AM1.5G. The sphere is far smaller than the wavelength, and a value for a range is a mean over photon energy.", "The lowest plasmon is taken as the first energy at which ε₁ rises through zero with an ε₂ under 2, or under 5 if that zero is sharp. The strongest peak of energy loss can lie far higher. Over 8 eV ε₁ often grazes zero, so the plasmon can be many eV wide, and another zero could have counted. Its energy hasn't been tested against measurement."], "structure": {"cell": {"a": 3.271, "b": 10.303, "c": 8.122}, "sites": [["Ti", "4c", 0, 0.0543, 0.25], ["Ti", "8f", 0, 0.3709, 0.0522], ["C", "4a", 0, 0, 0], ["As", "4c", 0, 0.747, 0.25]], "relaxed_in": "r²SCAN", "starting_structure": "a calculated one from the Alexandria database"}, "values": {"unscreened_plasma_energy_of_free_electrons_eV": 3.05, "least_unscreened_plasma_energy_over_polarisations_eV": 2.37, "polarisation_of_plasmon_and_onset": "along a", "lowest_plasmon_eV": 20.22, "interband_onset_eV": null, "reflectance_percent": {"450 nm": 43, "550 nm": 48, "633 nm": 51, "650 nm": 52}, "permittivity_at_633_nm": {"ε1": 1.2, "ε2": 18}, "interband_ε2": {"0.5 eV": 41, "0.75 eV": 39, "1 eV": 33, "1.25 eV": 30, "1.5 eV": 26, "2 eV": 18, "3 eV": 13, "5 eV": 11}, "colour_CIELAB": {"L*": 75, "a*": 1, "b*": 6, "C*": 6}, "sunlight_absorbed_by_an_opaque_piece_percent": 47, "daylight_through_a_10_nm_film_percent": 28, "width_of_hyperbolic_range_eV": 0.0, "absorption_of_a_small_sphere_in_water_um2_per_um3": {"400 to 700 nm": 15, "700 to 1350 nm": 5.0}, "mean_interband_ε2_from_800_to_2500_nm": 34}, "ground_state": {"method": "r²SCAN", "program": "dft", "energy_above_hull_meV_per_atom": 0, "magnetic_order": "none"}, "notes_on_the_results": {"notes": ["The free electrons' plasma energy is 3.05 eV (3.8 along a, 2.4 along b and 2.7 along c). The plasmon is given for light polarised along a, where the crystal conducts best. That polarisation's ε₁ first rises through zero at 1.00 eV, but with an ε₂ of 28 that is too damped to count as a plasmon. The lowest zero that is sharp, or has little loss, is the plasmon at 20.22 eV.", "For light polarised along a, the ε₂ of the transitions between bands is already over 1 at 0.3 eV, the lowest energy that is looked at, so no onset is given. A clear window, in which it stays under 1 just above the plasmon, is looked for only where the plasmon lies under 5 eV.", "At 633 nm, by axis, ε is −0.54 + 17i along a, 0.62 + 18i along b and 3.4 + 20i along c.", "The absorption of a small sphere of it in water has no strong, clear peak between 0.5 and 5 eV, but rises to 38 μm² per μm³ by 5 eV. The sphere's plasmon needs ε₁ near −3.5 and a small ε₂.", "From 4.70 eV to 5.78 eV, ε₁ is negative for one polarisation and positive for another, and that is the widest of several such stretches. But to count as hyperbolic it has to be larger in size than ε₂ in both, and no such range is 0.05 eV wide. Within that stretch it comes nearest at 5.47 eV, where ε is 0.36 + 12i along a, 1.7 + 9.6i along b and −1.8 + 9.6i along c."]}, "run_times": {"this_property": ["r²SCAN single point with independent-particle optics (10 atoms, 432 k-points, 73 empty bands, k·p interpolation between the k-points): 22 min on 4 vCPUs (AMD EPYC)."]}}